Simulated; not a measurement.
{"film": "amorphous ZrO₂", "guest": "Cu", "charge": "+1", "method": "Plane-wave PAW DFT in our DFT code, at Γ, in fixed periodic cells with one added atom of the guest. Many starts were proposed by a learned potential, and r²SCAN found every structure here, with a cutoff of 330 eV, coarse grids and a held total spin. Energies are single points at those structures, with a free spin and the program's search for lower electronic states, in r²SCAN, r²SCAN+rVV10 and PBEsol at 570 eV, and in HSE06 and DD-PBE0 at 510 eV. (The cutoffs are smooth, and the program's warnings quote their upper ends, 10% higher.) Another method may prefer another site, spin or path than r²SCAN's. DD-PBE0 is PBE0 with 1/ε∞ of exact exchange, here 0.22. A full shell with a wide gap was tested for a magnetic state only in r²SCAN. There is no spin–orbit coupling, and no thermal or zero-point term. A cell's highest filled and lowest empty Kohn–Sham levels are given where they lie at the guest, shifted for its images, which can put them outside the gap.", "cells": "The film is modelled by 6 periodic cells, with no surface, which were chosen from 12 for a low energy and a wide gap. First the learned potential PET-MAD-S 1.6 quenched them from the melt at a median rate of about 70 K/ps, with springs to keep hot anions from pairing. r²SCAN, in an earlier build of our DFT code, then aged each by keeping whichever of over 100 local disturbances lowered it, and r²SCAN+rVV10 relaxed it to zero stress. This record uses 3 of them.", "check_against_measurements": "This film and charge haven't been checked. In the method's main check, which it missed, singly charged ions' barriers in SiO₂ and As₂Se₃ were about a quarter too low. Six looser comparisons were from 56% too low to 31% too high, and four disputed or doubtful measurements were missed by factors of 2 to 9.", "known_errors": "Cells' barriers scatter by a median 21% of their mean. A missed chain leaves a barrier too high, and a missed site too low. Searched twice as hard from another seed, 11 barriers under 2.8 eV moved by a mean of 7% (37% at worst). Higher ones are usually too high: 11 moved by a mean of 12% (39% at worst), mostly downwards. The RPA, at r²SCAN's structures, differed from 113 full shells' barriers by a mean of 4%, and VASP's r²SCAN from 14 barriers by 1%. In cells four times as large, 9 barriers at charge +1 moved by a mean of 1.4%, and 3 other saddles weren't found again. Real films have rarer and deeper traps, and other defects, than a few small cells do.", "film_alone": {"atoms_in_a_cell": {"O": 72, "Zr": 36}, "density_g_per_cm3": 5.51, "r²SCAN_permittivity_at_Γ_as_a_median_of_three_cells": {"static": 21.48, "optical": 4.61}, "gap_at_Γ_eV": {"r²SCAN": 4.1, "r²SCAN+rVV10": 4.09, "PBEsol": 3.59, "HSE06": 5.17, "DD-PBE0": 5.66}}, "definitions": "A cell's barrier is the highest top on the lowest chain of hops found that takes the guest from its lowest site to a site at least 10 Å away, and counts from the lowest site. The search, in r²SCAN, pulled the guest from the low sites in many directions, ran elastic bands between some of them, converged the saddles that mattered, and relaxed to both sides of each. The other methods were run only at the first site and r²SCAN's one or two highest tops, so they can miss their own highest. It's that atom's own barrier, with no field and no other defect. The charge is the whole cell's, and the barrier has no correction for its images. The film's strain energy is that of its atoms as they stand, with the guest taken away, over the untouched film. Its lasting change compares the last site with the first, each emptied and relaxed. Two of the film's atoms count as bonded up to 0.33 Å over their covalent radii's sum, unless both are Si, Ge, B or P and they share two or more N, O or C neighbours. A bond is listed as broken or made only if their distance also changes by over 0.5 Å, and a metal's contacts with metals, Si or Ge aren't listed.", "this_charge's_mean_energy_over_the_stablest_at_mid-gap_eV": {"r²SCAN": 0.0, "HSE06": 0.05}, "mean_barrier_eV": {"r²SCAN": 2.1, "r²SCAN+rVV10": 2.11, "PBEsol": 1.85, "HSE06": 2.12, "DD-PBE0": 2.12}, "methods_spread_percent_of_r²SCAN's": 13, "methods_agree_on_the_cells'_order": true, "rates": {"about": "log₁₀ of the rate a second of such a move, from each method's mean barrier, with an assumed prefactor of 10¹³ a second, no field, and the film and the charge unchanged. An error of 0.2 eV is 1.5 powers of ten at 400 °C.", "100 °C": {"r²SCAN": -15.4, "r²SCAN+rVV10": -15.5, "PBEsol": -12.0, "HSE06": -15.6, "DD-PBE0": -15.6, "r²SCAN's_slowest_and_fastest_cells": [-15.9, -15.0]}, "400 °C": {"r²SCAN": -2.7, "r²SCAN+rVV10": -2.8, "PBEsol": -0.9, "HSE06": -2.9, "DD-PBE0": -2.9, "r²SCAN's_slowest_and_fastest_cells": [-3.0, -2.5]}}, "by_cell": {"cell 1": {"search": "196 pulls and 17 bands met 51 sites and 15 converged saddles, in 5,073 force calls, of which the last 3,835 gained little or nothing.", "barrier_eV": {"r²SCAN": 2.14, "r²SCAN+rVV10": 2.14, "PBEsol": 1.9, "HSE06": 2.16, "DD-PBE0": 2.16, "RPA on r²SCAN's orbitals, at Γ only, with a screening cutoff of 400 eV": 2.22}, "r²SCAN": {"lowest_site": {"film's_bonds_changed": "none", "neighbours_Å": "O 1.98, O 2.00, O 2.16, O 2.28, O 2.55", "guest's_Bader_charge_e": 0.75, "cell's_moment_μB": 0, "highest_filled_level": {"over_the_film's_valence_edge_eV": 1.75, "share_on_the_guest": 0.75}, "film's_strain_energy_eV": 0.61, "atoms_within_3.6_Å_of_the_guest_xyz": "O 1.26 -1.17 0.97; O -0.76 1.73 -0.67; O -1.55 -1.50 0.02; O -0.26 -0.21 -2.26; O -1.67 0.74 1.78; O 2.07 1.27 1.40; Zr 2.86 -0.16 0.06; O 2.30 1.56 -1.23; Zr -0.01 -3.05 0.34; Zr -2.25 0.56 -2.19; O 0.69 -2.73 -1.61; O 2.66 -0.91 -1.80; Zr -2.45 -1.18 1.96; Zr -2.00 2.60 0.77; Zr 0.78 3.11 -1.08; Zr 1.63 0.55 -3.01; Zr 1.91 -0.22 2.92"}, "highest_top": {"distance_from_the_lowest_site_Å": 3.3, "film's_bonds_changed_since_then": "none", "neighbours_Å": "O 1.85, O 1.91, O 2.08, O 2.50, O 2.54, Zr 2.58, Zr 2.63", "guest's_Bader_charge_e": 0.7, "cell's_moment_μB": 0, "highest_filled_level": {"over_the_film's_valence_edge_eV": 0.94, "share_on_the_guest": 0.69}, "film's_strain_energy_eV": 1.0, "atoms_within_3.6_Å_of_the_guest_xyz": "O 1.52 -0.72 0.79; O -1.59 0.59 0.87; O -1.06 -1.63 -0.75; O 1.62 0.07 -1.90; O 0.87 2.25 0.80; Zr -2.28 0.11 -1.21; Zr 2.37 1.14 -0.07; Zr 0.33 -2.62 0.66; O -1.39 2.01 -1.25; Zr -1.13 2.65 0.72; O 1.36 -2.57 -1.18; Zr 0.27 -1.73 -2.68; O -1.32 -0.25 -3.08; O 0.07 -1.91 2.79"}, "hops": [{"top_eV": 2.14, "neighbours_at_the_top_Å": "O 1.85, O 1.91, O 2.08, O 2.50, O 2.54, Zr 2.58, Zr 2.63", "next_site_eV": 0.87, "neighbours_there_Å": "O 1.99, O 2.05, O 2.06, O 2.37, O 2.55", "guest_moves_Å": 5.3, "film's_largest_move_Å": 0.2, "lesser_sites_passed": 1}, {"top_eV": 1.62, "top_is": "the highest point of a pull or a band, as no saddle converged", "neighbours_at_the_top_Å": "O 1.91, O 2.02, O 2.10, O 2.19, Zr 2.68", "next_site_eV": 1.33, "neighbours_there_Å": "O 1.85, O 1.87, O 2.47, O 2.50, Zr 2.67", "guest_moves_Å": 2.8, "film's_largest_move_Å": 1.0, "lesser_sites_passed": 1}, {"top_eV": 2.04, "neighbours_at_the_top_Å": "O 1.98, O 1.98, O 2.01, O 2.24, Zr 2.50", "next_site_eV": 1.69, "neighbours_there_Å": "O 1.83, O 1.84, O 2.00, Zr 2.68", "guest_moves_Å": 2.2, "film's_largest_move_Å": 0.6, "lesser_sites_passed": 1}, {"top_eV": 1.91, "neighbours_at_the_top_Å": "O 1.82, O 1.83, O 2.02, Zr 2.60", "next_site_eV": 1.08, "neighbours_there_Å": "O 1.82, O 1.82, O 2.04, Zr 2.63", "guest_moves_Å": 0.3, "film's_largest_move_Å": 1.5}, {"top_eV": 1.83, "neighbours_at_the_top_Å": "O 1.83, O 1.87, O 2.39, O 2.42, O 2.50, Zr 2.67", "next_site_eV": 1.78, "neighbours_there_Å": "O 1.81, O 1.85, O 2.24, O 2.29, Zr 2.63", "guest_moves_Å": 3.2, "film's_largest_move_Å": 0.8, "lesser_sites_passed": 2}], "film's_bonds_changed_at_the_end": "none", "lasting_change_in_the_film_eV": 0.0}}, "cell 2": {"search": "158 pulls and 14 bands met 53 sites and 8 converged saddles, in 4,667 force calls, of which the last 3,706 gained little or nothing.", "barrier_eV": {"r²SCAN": 2.1, "r²SCAN+rVV10": 2.1, "PBEsol": 1.84, "HSE06": 2.14, "DD-PBE0": 2.14}, "r²SCAN": {"lowest_site": {"film's_bonds_changed": "none", "neighbours_Å": "O 1.89, O 1.90, O 2.32", "guest's_Bader_charge_e": 0.7, "cell's_moment_μB": 0, "highest_filled_level": {"over_the_film's_valence_edge_eV": 1.28, "share_on_the_guest": 0.74}, "film's_strain_energy_eV": 0.66, "atoms_within_3.6_Å_of_the_guest_xyz": "O -1.10 -0.77 -1.32; O 0.88 -0.15 1.67; O -0.49 2.26 0.23; O 2.78 0.04 -0.59; Zr 0.33 -2.11 2.02; O -2.92 0.25 0.66; Zr -2.37 -1.87 -0.02; O 1.12 -0.11 -2.98; Zr -2.04 1.99 1.47; O -0.54 -3.15 0.43; Zr 2.87 0.16 1.46; O -1.59 -1.44 2.45; Zr -0.97 -0.30 -3.28; O 1.36 -2.55 -1.90; O 1.61 2.48 -1.81; O 2.09 -2.67 1.12"}, "highest_top": {"distance_from_the_lowest_site_Å": 7.5, "film's_bonds_changed_since_then": {"broken": {"Zr–O": 1}, "made": {"Zr–O": 3}}, "neighbours_Å": "O 1.95, O 1.96, O 2.07, O 2.23, O 2.32, Zr 2.51", "guest's_Bader_charge_e": 0.77, "cell's_moment_μB": 0, "highest_filled_level": {"over_the_film's_valence_edge_eV": 1.5, "share_on_the_guest": 0.73}, "film's_strain_energy_eV": 1.99, "atoms_within_3.6_Å_of_the_guest_xyz": "O -0.42 -0.54 1.82; O -0.40 1.52 -1.18; O 0.73 -1.93 -0.14; O -1.42 -1.10 -1.31; O 2.02 0.92 0.65; Zr 0.53 2.40 0.52; Zr -1.27 -2.27 1.08; Zr 0.22 -2.40 -2.09; Zr -1.69 0.26 -2.79; O -1.27 2.71 1.54; O 2.08 -1.10 -2.49; O 2.46 -1.23 2.25"}, "hops": [{"top_eV": 2.0, "neighbours_at_the_top_Å": "O 1.95, O 2.02, O 2.12, O 2.13, O 2.49, Zr 2.58, Zr 2.68", "next_site_eV": 1.1, "neighbours_there_Å": "O 1.85, O 1.91, O 1.99", "guest_moves_Å": 6.3, "film's_largest_move_Å": 0.3, "lesser_sites_passed": 1}, {"top_eV": 2.1, "neighbours_at_the_top_Å": "O 1.95, O 1.96, O 2.07, O 2.23, O 2.32, Zr 2.51", "next_site_eV": 1.33, "neighbours_there_Å": "O 1.82, O 1.90, O 2.24, Zr 2.99", "guest_moves_Å": 4.3, "film's_largest_move_Å": 0.2, "lesser_sites_passed": 3}, {"top_eV": 1.86, "neighbours_at_the_top_Å": "O 1.87, O 2.16, O 2.18, O 2.28, Zr 2.61, Zr 2.75", "next_site_eV": 1.16, "neighbours_there_Å": "O 1.91, O 1.92, O 2.57, O 2.57", "guest_moves_Å": 1.9, "film's_largest_move_Å": 0.3}], "film's_bonds_changed_at_the_end": "none", "lasting_change_in_the_film_eV": 0.0}}, "cell 3": {"search": "573 pulls and 20 bands met 146 sites and 44 converged saddles, in 16,622 force calls, of which the last 3,928 gained little or nothing. It had gone on from a lower site that was found after it first ended.", "barrier_eV": {"r²SCAN": 2.08, "r²SCAN+rVV10": 2.09, "PBEsol": 1.8, "HSE06": 2.07, "DD-PBE0": 2.06}, "r²SCAN": {"lowest_site": {"film's_bonds_changed": {"broken": {"Zr–O": 11}, "made": {"Zr–O": 10}}, "neighbours_Å": "O 1.93, O 1.95, O 1.98", "guest's_Bader_charge_e": 0.76, "cell's_moment_μB": 0, "highest_filled_level": {"over_the_film's_valence_edge_eV": 2.15, "share_on_the_guest": 0.75}, "film's_strain_energy_eV": 0.63, "atoms_within_3.6_Å_of_the_guest_xyz": "O -0.38 1.79 -0.61; O 0.75 -1.69 -0.63; O 0.19 -0.59 1.88; O -1.05 -0.55 -2.33; O 2.40 1.30 0.80; Zr 1.67 2.16 -0.99; O -2.45 0.36 1.53; Zr -2.16 1.17 -1.65; O 1.59 0.67 -2.44; Zr 2.21 0.04 2.45; Zr -0.96 0.71 3.09; Zr -0.21 -2.53 -2.21; O -1.81 -2.59 1.32; O -0.90 2.59 2.05"}, "highest_top": {"distance_from_the_lowest_site_Å": 4.8, "film's_bonds_changed_since_then": {"broken": {"Zr–O": 1}, "made": {"Zr–O": 1}}, "neighbours_Å": "O 1.87, O 1.93, O 2.10, O 2.46, Zr 2.53, Zr 2.63", "guest's_Bader_charge_e": 0.67, "cell's_moment_μB": 0, "highest_filled_level": {"over_the_film's_valence_edge_eV": 0.86, "share_on_the_guest": 0.67}, "film's_strain_energy_eV": 1.6, "atoms_within_3.6_Å_of_the_guest_xyz": "O 0.41 -1.66 0.76; O -0.99 1.66 -0.06; O 1.92 0.82 0.17; O 0.38 0.16 -2.43; Zr -2.13 0.32 -1.33; Zr 0.85 2.10 1.35; O -1.56 -1.59 -1.62; Zr 2.47 -1.29 0.41; O -3.17 -0.04 0.24; O 1.62 -2.35 -1.40; Zr -0.23 -3.14 -0.97; O 0.54 1.09 3.26"}, "hops": [{"top_eV": 2.08, "neighbours_at_the_top_Å": "O 1.87, O 1.93, O 2.10, O 2.46, Zr 2.53, Zr 2.63", "next_site_eV": 0.5, "neighbours_there_Å": "O 1.98, O 2.01, O 2.13, O 2.37", "guest_moves_Å": 6.4, "film's_largest_move_Å": 0.4, "lesser_sites_passed": 3}, {"top_eV": 1.53, "neighbours_at_the_top_Å": "O 1.81, O 1.92, O 2.06, O 2.44", "next_site_eV": 0.96, "neighbours_there_Å": "O 1.98, O 2.01, O 2.16, O 2.24, Zr 2.71", "guest_moves_Å": 4.0, "film's_largest_move_Å": 0.7, "lesser_sites_passed": 1}, {"top_eV": 1.34, "neighbours_at_the_top_Å": "O 1.87, O 2.04, O 2.08, O 2.27, Zr 2.67", "next_site_eV": 1.14, "neighbours_there_Å": "O 1.80, O 1.86, O 2.09", "guest_moves_Å": 1.8, "film's_largest_move_Å": 0.6}, {"top_eV": 2.0, "neighbours_at_the_top_Å": "O 1.85, O 1.99, O 2.07, O 2.31, Zr 2.58, Zr 2.67", "next_site_eV": 1.76, "neighbours_there_Å": "O 1.97, O 1.98, O 1.99, O 2.07, O 2.43", "guest_moves_Å": 2.5, "film's_largest_move_Å": 0.7, "lesser_sites_passed": 1}, {"top_eV": 2.03, "neighbours_at_the_top_Å": "O 1.88, O 2.00, O 2.03, O 2.09, Zr 2.68", "next_site_eV": 1.6, "neighbours_there_Å": "O 1.83, O 1.84, O 2.00, Zr 3.19", "guest_moves_Å": 0.9, "film's_largest_move_Å": 1.1, "lesser_sites_passed": 1}], "film's_bonds_changed_at_the_end": {"broken": {"Zr–O": 1}, "made": {"Zr–O": 2}}, "lasting_change_in_the_film_eV": 0.33}}}, "run_times": ["further relaxations at one charge, in r²SCAN at the searches' cutoff, in our DFT code, 3 runs (109 atoms): 55 to 77 s each on one H200.", "a stretch of the search for hops, in r²SCAN at the searches' cutoff, in our DFT code, 3 runs (109 atoms): 596 to 765 s each on one H200.", "bands that could complete a lower chain, in r²SCAN at the searches' cutoff, in our DFT code, 2 runs (109 atoms): 17 to 32 s each on one H100.", "single points in r²SCAN, with the search for lower states, in our DFT code, 10 runs (108 to 109 atoms): 118 to 861 s each on 8 vCPUs (AMD EPYC, AMD EPYC 9755).", "single points in r²SCAN, then r²SCAN+rVV10, then PBEsol, with the search for lower states, in our DFT code, 9 runs (109 atoms): 152 to 273 s each on 8 vCPUs (AMD EPYC, AMD EPYC 9755, Intel Xeon).", "single points in HSE06, then DD-PBE0, with the search for lower states, in our DFT code, 6 runs (109 atoms): 15 to 21 s each on one H200.", "relaxations of the film with the guest taken out, in r²SCAN at the searches' cutoff, in our DFT code, 4 runs (108 atoms): 176 to 236 s each on 4 vCPUs (AMD EPYC, AMD EPYC 9755).", "single point with r²SCAN, then the RPA, in our DFT code, 3 runs (109 atoms): 35 to 38 s each on one H200.", "a stretch of the search for hops, in r²SCAN at the searches' cutoff, in our DFT code (109 atoms): 1,055 s on one H100.", "single points in HSE06, then DD-PBE0, with the search for lower states, in our DFT code, 3 runs (109 atoms): 18 to 25 s each on one H100."]}